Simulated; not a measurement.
{"formula": "CePdZn", "space_group": "P-62m", "property": "a calculation that gave no result", "of": {"calculation": "small strains"}, "method": {"name": "small strains, for the crystal as relaxed in r²SCAN", "program": "The DFT code for the ground state"}, "notes": ["The remaining notes are on the crystal's structure and ground state.", "A real form can lie above another if it is made at high pressure or temperature. DFT can also misrank two forms, as r²SCAN puts rutile above anatase, and hcp Co above bcc.", "r²SCAN leaves the 4f electron of trivalent Ce at the Fermi level, which can make an insulator a metal. A partly filled 4f shell has several states in r²SCAN, and a calculation can end in one that is up to 0.1 eV per atom above the lowest.", "r²SCAN can give a metal moments that are too large, or that the real one lacks, and can choose the wrong order."], "caution": "The crystal's structure or ground state is in some doubt; see the notes after the results.", "structure": {"cell": {"a": 7.375, "c": 4.006}, "sites": [["Ce", "3f", 0.4124, 0, 0], ["Pd", "1a", 0, 0, 0], ["Pd", "2d", "1/3", "2/3", 0.5], ["Zn", "3g", 0.7641, 0, 0.5]], "relaxed_in": "r²SCAN", "starting_structure": "a calculated one from the Materials Project"}, "ground_state": {"method": "r²SCAN", "program": "dft", "energy_above_hull_meV_per_atom": 14, "magnetic_order": "antiferromagnetic", "kind_of_order_is_decided_in_this_method": false}, "notes_on_the_results": {"notes": ["A strained cell's electrons did not reach self-consistency.", "The remaining notes are on the crystal's structure and ground state.", "The crystal lies 14 meV per atom above another structure of this formula, one from the Materials Project in space group Pnma.", "The magnetic order is undecided, since the lowest states are too close to rank with confidence."]}, "run_times": {"this_calculation": ["r²SCAN relaxation in a fixed cell for the elastic constants, with its SCF unconverged, 7 runs (18 atoms, 264 k-points, spin-polarised): 7.3 to 16 min each on 16 vCPUs (AMD EPYC), summing to 84 min."]}}